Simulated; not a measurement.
{"formula": "La3Rh4Al7", "space_group": "C2/m", "property": "electric field gradients and quadrupole couplings", "method": {"name": "r²SCAN", "program": "dft", "known_error": "In our tests on 74 crystals, 83 quadrupole couplings of various elements lay typically 10% from the measured ones, and within 25% four times in five, though small ones can be far off."}, "notes": ["The gradients are for atoms at rest. Vzz is the tensor's principal value of largest size. A coupling is the size of eQVzz/h, for the isotope's tabulated quadrupole moment Q (Stone, IAEA, INDC(NDS)-0833, 2021). A site's number counts its element's sites in the structure's order."], "caution": "Some of these results are doubtful; see the notes after them.", "structure": {"cell": {"a": 15.55, "b": 4.319, "c": 9.713, "beta": 124.7}, "sites": [["La", "2a", 0, 0, 0], ["La", "4i", 0.3058, 0, 0.3002], ["Rh", "4i", 0.1055, 0, 0.8329], ["Rh", "4i", 0.3353, 0, 0.7079], ["Al", "2c", 0, 0, 0.5], ["Al", "4i", 0.151, 0, 0.42], ["Al", "4i", 0.3157, 0, 0.9822], ["Al", "4i", 0.4937, 0, 0.7061]], "relaxed_in": "r²SCAN", "starting_structure": "a calculated one from the Alexandria database"}, "values": {"sites": {"La1": {"Vzz_1e21_V_per_m2": -10.1, "asymmetry": 0.34, "isotope": "139La", "quadrupole_coupling_size_MHz": 50.2, "highest_NQR_line_MHz": 10.6}, "La2": {"Vzz_1e21_V_per_m2": 9.17, "asymmetry": 0.88, "isotope": "139La", "quadrupole_coupling_size_MHz": 45.7, "highest_NQR_line_MHz": 8.98}, "Rh1": {"Vzz_1e21_V_per_m2": 13.3, "asymmetry": 0.49}, "Rh2": {"Vzz_1e21_V_per_m2": -7.39, "asymmetry": 0.24}, "Al1": {"Vzz_1e21_V_per_m2": -1.76, "asymmetry": 0.49, "Vzz_axis": "at 21° to its shortest bond (to Rh)", "isotope": "27Al", "quadrupole_coupling_size_MHz": 6.24, "highest_NQR_line_MHz": 1.79}, "Al2": {"Vzz_1e21_V_per_m2": 2.46, "asymmetry": 0.1, "Vzz_axis": "at 82° to its shortest bond (to Rh)", "isotope": "27Al", "quadrupole_coupling_size_MHz": 8.7, "highest_NQR_line_MHz": 2.61}, "Al3": {"Vzz_1e21_V_per_m2": 1.56, "asymmetry": 0.14, "Vzz_axis": "at 82° to its shortest bond (to Rh)", "isotope": "27Al", "quadrupole_coupling_size_MHz": 5.54, "highest_NQR_line_MHz": 1.65}, "Al4": {"Vzz_1e21_V_per_m2": 2.42, "asymmetry": 0.7, "Vzz_axis": "at 70° to its shortest bond (to Rh)", "isotope": "27Al", "quadrupole_coupling_size_MHz": 8.57, "highest_NQR_line_MHz": 2.38}}}, "ground_state": {"method": "r²SCAN", "program": "dft", "energy_above_hull_meV_per_atom": 86, "magnetic_order": "none"}, "notes_on_the_results": {"notes": ["By Löwdin's projections, Al1's p orbital along the axis of Vzz holds 0.80 electrons, and the two across it 0.71 each on average; Al2's p orbital along the axis of Vzz holds 0.60 electrons, and the two across it 0.72 each on average; Al4's p orbital along the axis of Vzz holds 0.65 electrons, and the two across it 0.75 each on average. These counts move charge from anions to cations, so they compare only between sites with like neighbours, and to about 0.03 electron. In our tests an imbalance of under 0.2 electron followed the gradient poorly.", "At La1, La2, Rh1 and Rh2, a coarser mesh of k-points may change the gradient by up to a quarter, or by 0.04 × 10²¹ V/m² where it is small.", "Where the asymmetry is near 1, Vzz's sign and axis say little."]}, "run_times": {"this_property": ["r²SCAN single point with electric field gradients, 2 runs (14 atoms): 13 s (375 k-points) and 29 s (756 k-points) on 16 vCPUs.", "r²SCAN single point (14 atoms, 375 k-points): 16 s on 16 vCPUs (AMD EPYC).", "Together these used 15 vCPU-minutes."]}}